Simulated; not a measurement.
{"formula": "La2RhGa3", "space_group": "Cm", "property": "plasma frequency and Fermi velocity", "method": {"name": "r²SCAN", "program": "The DFT code and BoltzTraP2 26.3.1", "known_error": "In our tests on 28 metals, its plasma frequencies missed the measured ones by 13% in the median and were mostly too high, most of all in the magnets Fe and FeSn, at 1.7 and 2.6 times the measured."}, "notes": ["BoltzTraP2 interpolated the bands from 1150 irreducible k-points. The sums over the Fermi surface are at 300 K, without spin–orbit coupling. The plasma frequency is Drude's, unscreened. All electrons are taken to have one mean free path λ, which isn't calculated. Correlations that make electrons heavier are left out."], "values": {"plasma_frequency_eV": 3.13, "rms_fermi_velocity_1e5_m_per_s": 3.67, "resistivity_times_mean_free_path_1e-16_ohm_m2": 21.0, "lowest_plasma_frequency_eV": 2.3, "highest_plasma_frequency_eV": 4.05, "resistivity_times_mean_free_path_along_best_axis_1e-16_ohm_m2": 13.2, "resistivity_times_mean_free_path_along_worst_axis_1e-16_ohm_m2": 36.6}, "structure": {"cell": {"a": 11.373, "b": 4.215, "c": 7.331, "beta": 129.91}, "sites": [["La", "2a", 0, 0, 0], ["La", "2a", 0.1148, 0, 0.5959], ["Rh", "2a", 0.4074, 0, 0.6166], ["Ga", "2a", 0.3615, 0, 0.2099], ["Ga", "2a", 0.7016, 0, -0.0119], ["Ga", "2a", 0.7585, 0, 0.4078]], "relaxed_in": "r²SCAN", "starting_structure": "a calculated one from the Alexandria database"}, "ground_state": {"method": "r²SCAN", "program": "dft", "energy_above_hull_meV_per_atom": 83, "magnetic_order": "none"}, "notes_on_the_results": {"notes": ["The plasma frequency is 4.05 eV along b, 2.76 at 5° from the normal to the bc plane and 2.30 at 5° from c, with a root mean square of 3.13. On their own k-mesh, these sums have 0.62 states per eV and atom at the Fermi level.", "The resistivity times λ is 13.2 × 10⁻¹⁶ Ω m² along b, 25.2 at 9° from the normal to the bc plane and 36.6 at 9° from c, with a harmonic mean of 21.0."]}, "run_times": {"this_property": ["r²SCAN single point with band energies, 5 runs (6 atoms, 360 k-points): from 11 s (bands at 164 k-points) to 27 s (bands at 1,150 k-points) on 16 vCPUs (AMD EPYC), summing to 91 s.", "BoltzTraP2, band interpolation and Boltzmann transport, 3 runs (6 atoms, 4 bands): from 3 s (164 irreducible k-points) to 5 s (1,150 irreducible k-points) on 4 vCPUs (Intel Xeon), summing to 12 s.", "Together these used 25 vCPU-minutes."]}}